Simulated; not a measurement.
{"formula": "CaPd2Si", "space_group": "Pnma", "property": "electric field gradients and quadrupole couplings", "method": {"name": "r²SCAN", "program": "our DFT code", "known_error": "In our tests on 74 crystals, 83 quadrupole couplings of various elements lay typically 10% from the measured ones, and within 25% four times in five, though small ones can be far off."}, "notes": ["The gradients are for atoms at rest. Vzz is the tensor's principal value of largest size. A coupling is the size of eQVzz/h, for the isotope's tabulated quadrupole moment Q (Stone, IAEA, INDC(NDS)-0833, 2021).", "The gradient at Pd is what is left of large parts that cancel. In our repeats of gradients over 0.3 × 10²¹ V/m² that passed our other checks, our DFT code's and VASP's sizes differed by over a quarter at 3 of 36 sites of Pd and 12 of 55 of Pt."], "caution": "Some of these results are doubtful; see the notes after them.", "structure": {"cell": {"a": 7.424, "b": 6.87, "c": 5.538}, "sites": [["Ca", "4c", 0.0241, 0.25, 0.1302], ["Pd", "8d", 0.1678, 0.0532, 0.6047], ["Si", "4c", 0.3745, 0.25, 0.869]], "relaxed_in": "r²SCAN", "starting_structure": "a calculated one from the Open Quantum Materials Database"}, "values": {"sites": {"Ca": {"Vzz_1e21_V_per_m2": 1.99, "asymmetry": 0.72, "Vzz_axis": "along b", "isotope": "43Ca", "quadrupole_coupling_size_MHz": 1.96, "highest_NQR_line_MHz": 0.397}, "Pd": {"Vzz_1e21_V_per_m2": 7.05, "asymmetry": 0.77, "isotope": "105Pd", "quadrupole_coupling_size_MHz": 113, "highest_NQR_line_MHz": 30.9}, "Si": {"Vzz_1e21_V_per_m2": 1.84, "asymmetry": 0.04}}}, "ground_state": {"method": "r²SCAN", "program": "our DFT code", "energy_above_hull_meV_per_atom": 0, "magnetic_order": "none"}, "notes_on_the_results": {"notes": ["At Pd and Si, a coarser mesh of k-points may change the gradient by up to a quarter, or by 0.04 × 10²¹ V/m² where it is small."]}, "run_times": {"this_property": ["Our DFT code, r²SCAN single point with electric field gradients, 2 runs (16 atoms): 14 s (336 k-points) and 21 s (672 k-points) on 16 vCPUs (AMD EPYC)."]}}